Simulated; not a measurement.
{"formula": "Y8P4Se3", "space_group": "C2/m", "property": "relaxed structure and formation energy", "method": {"name": "r²SCAN", "program": "dft", "known_error": "On compounds other than oxides and halides in our tests, it missed measured formation enthalpies by 0.06 eV per atom and volumes by 1.6% on average. Its competing phases and elements may have used any of our builds. Put on one zero, their energies agreed within 0.13 meV per atom in nine of ten, but about one magnetic run in fifty ended in another state."}, "notes": ["A learned potential took the relaxation's first steps, and DFT finished it. No distortion of lower symmetry was looked for, except any that an order of spins or orbitals brings, so the crystal may be unstable against one.", "The hull is built from a list of measured and predicted phases of these elements, in the same method. Most of those were relaxed by a learned potential and then loosely by DFT, which in a few left the potential's cell as it was.", "In our tests the cohesive energies of 22 transition metals missed by 0.4 eV per atom on average, and a compound carries its elements' errors in proportion.", "The states at the Fermi level are averaged over about 0.1 eV.", "A label such as Y1 counts that element's sites, in the structure's order.", "The formation energy is relative to hcp Y (ferromagnetic in r²SCAN, unlike the real metal; the moments lower that metal by about 40 meV per Y atom), black P (measured enthalpies usually start from red P or else from white P, which lies higher) and trigonal Se.", "Our list of phases has no other structure of this formula, so none was compared."], "structure": {"cell": {"a": 11.349, "b": 11.371, "c": 8.03, "beta": 134.87}, "sites": [["Y", "4g", 0, 0.2441, 0], ["Y", "4h", 0, 0.2427, 0.5], ["Y", "4i", 0.236, 0, 0.4844], ["Y", "4i", 0.242, 0, 0.9897], ["P", "2a", 0, 0, 0], ["P", "2c", 0, 0, 0.5], ["P", "4e", 0.25, 0.25, 0], ["Se", "2d", 0, 0.5, 0.5], ["Se", "4f", 0.25, 0.25, 0.5]], "relaxed_in": "r²SCAN", "before_relaxation": {"source": "a calculated one from the Alexandria database", "space_group": "C2/m", "cell": {"a": 11.366, "b": 11.389, "c": 8.038, "beta": 134.83}, "sites": [["Y", "4g", 0, 0.244, 0], ["Y", "4h", 0, 0.2425, 0.5], ["Y", "4i", 0.2357, 0, 0.4844], ["Y", "4i", 0.2416, 0, 0.9892], ["P", "2a", 0, 0, 0], ["P", "2c", 0, 0, 0.5], ["P", "4e", 0.25, 0.25, 0], ["Se", "2d", 0, 0.5, 0.5], ["Se", "4f", 0.25, 0.25, 0.5]]}}, "values": {"formation_energy_eV_per_atom": -1.855, "energy_above_hull_meV_per_atom": 41, "cohesive_energy_eV_per_atom": 5.46, "band_gap_eV": 0.0, "states_at_fermi_level_per_eV_per_atom": 0.43, "unenhanced_sommerfeld_coefficient_mJ_per_K2_per_mol_of_atoms": 1.02, "density_g_per_cm3": 4.85, "volume_Å3_per_atom": 24.48, "magnetic_order": "none", "dimensions_of_bonding": 3, "is_polar": false, "nearest_neighbours_Å": {"Y–P": 2.76, "Y–Se": 2.84}, "neighbours": {"Y1": "3 P (1 at 2.78 and 2 at 2.84 Å) and 2 Se at 2.85 Å [YP₃Se₂ square pyramid]", "Y2": "3 P (1 at 2.76 and 2 at 2.85 Å) and 3 Se (2 at 2.84 and 1 at 2.93 Å) [YP₃Se₃ octahedron]", "Y3": "2 P at 2.76 and 2.77 Å and 3 Se (2 at 2.85 and 1 at 2.91 Å) [YP₂Se₃ square pyramid]", "Y4": "4 P (1 at 2.79, 1 at 2.81 and 2 at 2.84 Å) and 1 Se at 2.90 Å [YP₄Se square pyramid]", "P1 and P2": "6 Y at 2.76 to 2.81 Å", "P3": "6 Y (4 at 2.84 and 2 at 2.85 Å)", "Se1": "6 Y (2 at 2.90, 2 at 2.91 and 2 at 2.93 Å)", "Se2": "6 Y (2 at 2.84 and 4 at 2.85 Å)"}, "shortest_distances_of_other_pairs_Å": {"Y–Y": 3.84}, "lowest_mixture_of_other_formulas": [{"formula": "Y2PSe", "space_group": "R-3m", "share_of_atoms": 0.533, "formation_energy_eV_per_atom": -2.048, "structure_is_by_analogy": true}, {"formula": "Y3P2Se", "space_group": "P-3m1", "share_of_atoms": 0.4, "formation_energy_eV_per_atom": -2.01, "structure_is_from": "OQMD"}, {"formula": "Y", "share_of_atoms": 0.067}], "energy_above_that_mixture_meV_per_atom": 41}, "notes_on_the_results": {"notes": ["Through its 2 to 4 P and 1 to 3 Se, each Y shares edges with 8 to 12 Y, and corners with 6 to 9 Y (Y–P/Se–Y 92 to 180°).", "No lower state came from starting with parallel spins."]}, "run_times": {"relaxation_and_ground_state": ["The learned potential PET-MAD, first guess at the structure, which DFT may not use (15 atoms): 19 s on 4 vCPUs (Intel Xeon).", "r²SCAN single point, 2 runs (15 atoms): 19 s (96 k-points, light settings) and 25 s (3×3×3 k-mesh, spin-polarised) on 4 vCPUs (AMD EPYC).", "r²SCAN single point, 3 runs (15 atoms): from 11 s (96 k-points, spin-polarised, light settings) to 12 s (6×6×6 k-mesh) on 16 vCPUs (AMD EPYC), summing to 34 s.", "r²SCAN relaxation (15 atoms, 5×5×5 k-mesh, 5 steps): 16 s on 16 vCPUs (AMD EPYC).", "r²SCAN single point with band energies (15 atoms, 5×5×5 k-mesh, bands at 150 k-points): 14 s on 16 vCPUs (AMD EPYC).", "Together these used 21 vCPU-minutes."]}}